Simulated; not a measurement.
{"formula": "Te", "space_group": "P3_121", "property": "a dopant's or impurity's charge states, levels and formation energy", "of": {"defect": "interstitial Mn"}, "series": ["Guests between the atoms in Te (P3_121)", "Mn between the atoms in different crystals"], "results": {"r²SCAN+rVV10": {"method": {"name": "r²SCAN+rVV10 supercell at one k-point, searched from several starting structures in PBEsol, corrected for its size, and set against HSE06's band edges, with the energies of the states that are stable or nearly so from a larger supercell of 117 atoms at four k-points", "program": "VASP 6.6.1 for the supercells and the alignment of the band edges, and our DFT code for the host's permittivities, gap in HSE06 and competing phases, with our own scripts for the search, the relaxations and the size correction", "known_error": "As it's run here, against 10 measured levels of interstitials (all in Si or Ge), this method was 0.08 eV off on average, or 7% of the gap (18% at worst), where guessing mid-gap is 27% off. Any that it didn't find in the gap (2) count as at its edge. That passed our mark. For impurities of all sorts it missed our pass mark in Ge, since it lacked over a fifth of the levels and it often mistook the change from one guest to another: 29 levels were 24% of the gap off on average, and mostly too high. The tests of the method as it's run here weren't blind: the calculation, and our rules for which values count, were refined after results on those cases had been seen, though nothing was fitted to them. Formation energies were checked only for 8 interstitial 3d metals in Si, and were 0.43 eV (16%) from measured ones on average, and mostly too low.", "formation_energies": "They are VASP's, all lowered by 0.02 eV, which is our DFT code's difference from it on single points at a charge of +2, each with its own elements. That is because VASP's PAW files here are lighter."}, "values": {"host_band_gap_in_HSE06_eV": 0.61, "stable_charges": [2, 1, 0], "further_charges_may_be_stable": true, "transition_levels": [{"charges": "+2/+1", "above_valence_band_eV": 0.38, "below_conduction_band_eV": 0.23}, {"charges": "+1/0", "above_valence_band_eV": null, "below_conduction_band_eV": null}], "formation_energy_with_fermi_level_at_valence_band_top_eV": {"+2": 0.84, "+1": 1.22, "0": null}, "formation_energy_with_fermi_level_in_mid_gap_eV": 1.45, "growth_for_these_energies": {"favours_the_defect": "most", "chemical_potentials_from_elements_at_0_K_eV": {"Mn": -1.34}, "in_equilibrium_with": ["solid MnTe₂ from the Materials Project"]}, "unpaired_electrons": {"+2": 5, "+1": 4}, "capture_of_a_carrier": {"check_of_the_relaxation_energy": {"method": "r²SCAN+rVV10 in VASP, on its own structures, corrected for each cell's size", "in_the_first_supercell_at_one_k_point_eV": 0.37, "in_117_atoms_with_four_k_points_eV": 0.27, "note": "If the defect's level is nearly degenerate, those four can hide a real Jahn–Teller distortion, and that cell's value may itself be too low."}, "doubt": "In r²SCAN+rVV10 a larger supercell with four k-points makes the relaxation energy 27% lower. If the defect's level is nearly degenerate, those four can hide a real Jahn–Teller distortion, and that cell's value may itself be too low. Neither cell's value is known to be right. This capture's own is the first cell's, so it and the distance, Huang–Rhys factor, barrier and emission that go with it can't be trusted. The zero-phonon line doesn't depend on it.", "charge_before": 1, "captures": "hole", "zero_phonon_line_eV": 0.38, "relaxation_energy_eV": 0.37, "mean_phonon_energy_meV": null, "huang_rhys_factor": null, "classical_barrier_to_nonradiative_capture_eV": null, "emission_peak_if_radiative_eV": null, "emission_width_at_300_K_eV": null}}, "bader_charges": {"method": "Bader's partition of r²SCAN+rVV10's density in our DFT code, on VASP's structures and spins, in units of e. They are usually much smaller than formal charges.", "by_the_cell's_charge": {"+2": {"guest": 0.94, "nearest_neighbours": [{"element": "Te", "count": 6, "mean_charge": -0.11, "in_the_perfect_crystal": 0.0}]}, "+1": {"guest": 0.85, "nearest_neighbours": [{"element": "Te", "count": 5, "mean_charge": -0.16, "in_the_perfect_crystal": -0.01}]}}}, "second_code": {"method": "Our DFT code repeated the stable states in r²SCAN+rVV10 as single points on VASP's structures and spins, with its own PAW files and its own energies of the elements. It then searched each for a lower electronic state, with the spin free and the atoms held. The structures, the band edges, any change in a larger supercell and any hydrogen-like estimate are taken from the first calculation, so those aren't checked.", "levels_above_valence_band": {"(+2/+1)": {"VASP_eV": 0.38, "dft_eV": 0.39, "difference_as_percent_of_the_gap": 1.6}}, "formation_energy_from_the_elements_in_mid_gap": {"VASP_eV": 0.13, "dft_eV": 0.11, "difference_as_percent": -18.0}, "search_by_charge": {"+2": "It found no state more than 0.05 eV lower.", "+1": "It found no state more than 0.05 eV lower."}}}, "HSE06": {"method": {"name": "HSE06 supercell at one k-point, with the atoms relaxed from where r²SCAN+rVV10 left them after a search in PBEsol, and corrected for its size, with r²SCAN+rVV10's changes of energy in a larger supercell of 117 atoms at four k-points", "program": "Our DFT code, after the semilocal runs in VASP 6.6.1, with our own scripts for the search, the relaxations and the size correction", "known_error": "As it's run here, against 9 measured levels of interstitials (all in Si or Ge), this method was 0.13 eV off on average, or 12% of the gap (28% at worst), where guessing mid-gap is 26% off. Any that it didn't find in the gap (2) count as at its edge. That missed our pass mark, since it lacked over a fifth of the levels. It gave no value for 1 more. For impurities of all sorts it missed our pass mark in Ge, since it lacked over a fifth of the levels and it often mistook the change from one guest to another: 30 levels were 24% of the gap off on average, and mostly too high. The tests of the method as it's run here weren't blind: the calculation, and our rules for which values count, were refined after results on those cases had been seen, though nothing was fitted to them."}, "values": {"host_band_gap_eV": 0.61, "stable_charges": [2, 1, 0], "further_charges_may_be_stable": true, "transition_levels": [{"charges": "+2/+1", "above_valence_band_eV": 0.47, "below_conduction_band_eV": 0.14}, {"charges": "+1/0", "above_valence_band_eV": null, "below_conduction_band_eV": null}]}}, "DD-RSH-CAM": {"method": {"name": "DD-RSH-CAM supercell at one k-point, with the atoms relaxed from where r²SCAN+rVV10 left them after a search in PBEsol, and corrected for its size, with r²SCAN+rVV10's changes of energy in a larger supercell of 117 atoms at four k-points", "program": "Our DFT code, after the semilocal runs in VASP 6.6.1, with our own scripts for the search, the relaxations and the size correction", "known_error": "As it's run here, against 9 measured levels of interstitials (all in Si or Ge), this method was 0.23 eV off on average, or 20% of the gap (54% at worst), and mostly too high, where guessing mid-gap is 26% off. Any that it didn't find in the gap (2) count as at its edge. That missed our pass mark, since it lacked over a fifth of the levels. It gave no value for 1 more. For impurities of all sorts it missed our pass mark in Ge, since it lacked over a fifth of the levels and it often mistook the change from one guest to another: 30 levels were 23% of the gap off on average, and mostly too high. The tests of the method as it's run here weren't blind: the calculation, and our rules for which values count, were refined after results on those cases had been seen, though nothing was fitted to them."}, "values": {"host_band_gap_eV": 0.41, "stable_charges": null, "transition_levels": [{"charges": "+2/+1", "above_valence_band_eV": null, "below_conduction_band_eV": null}, {"charges": "+1/0", "above_valence_band_eV": null, "below_conduction_band_eV": null}]}}}, "agreement": "The functionals r²SCAN+rVV10 and HSE06 agree that this defect can turn positive (a donor level), and that it is stable at a charge of +2, +1 and 0. A level counts here however deep it is, and needn't dope the crystal. Further charges may be stable in each. The defect has no settled list of charges in DD-RSH-CAM. The one level that can be compared is (+2/+1): r²SCAN+rVV10 and HSE06 put it 62% and 77% of the way up their gaps, and differ by 15% of the gap. Levels that aren't settled in r²SCAN+rVV10, HSE06 and DD-RSH-CAM are left out of this comparison, and may differ more. These results aren't independent: the hybrids start from r²SCAN+rVV10's structures and spins, or from each other's, and try no other charge, and r²SCAN+rVV10 takes HSE06's band edges.", "formation_energy_from_the_elements_in_mid_gap": {"about": "The guest comes from its element at 0 K, and any atom that it replaces returns to its own, so no compound limits their chemical potentials. The Fermi level is in the middle of HSE06's gap, and each method has its own lowest charge there. The elements have r²SCAN's structures and magnetic orders in each method, but for weak moments and moves worth under 0.05 eV, and any change that r²SCAN found in a larger supercell is added in each. Unless it's noted otherwise, the r²SCAN and rev-vdW-DF2 values are VASP's, shifted by our DFT code's difference from it on single points in r²SCAN. The HSE06 value comes from the same code and supercells as its levels, with no dispersion forces. The rev-vdW-DF2 value comes from single points in VASP on r²SCAN's structures and spins, at each charge within 0.5 eV of the lowest in r²SCAN. HSE06's and rev-vdW-DF2's formation energies haven't been checked against measurements. The charge in mid-gap is +2 in r²SCAN+rVV10, +2 in HSE06, +1 in rev-vdW-DF2. HSE06's value rests on elemental Mn, and a hybrid is poorly suited to a magnetic metal.", "r²SCAN+rVV10": {"program": "VASP, shifted towards our DFT code", "charge": 2, "energy_eV": 0.11}, "HSE06": {"program": "our DFT code", "charge": 2, "energy_eV": -0.35, "by_charge_with_fermi_level_at_valence_band_top_eV": {"+2": -0.96, "+1": -0.49}}, "rev-vdW-DF2": {"program": "VASP, shifted towards our DFT code", "charge": 1, "energy_eV": 0.68}, "agreement": {"on_the_sign": "they disagree", "spread_eV": 1.03, "spread_as_percent_of_the_mean_size": 271}}, "explaining_quantities": {"about": "These are for the first supercell, and the charges that came out stable, except those whose energy is only an estimate. Each functional relaxes from the last one's structure, and stops once it's predicted to gain under 8 meV more (16 in r²SCAN, after its first step), so distances may be a few hundredths of an Å off its own minimum, or still the last one's. One k-point can split bonds that should be equal, by as much as 6% for a soft centre in a narrow gap, and so a splitting of that size doesn't show a real distortion. A guest's move off its site may be false too. Orbitals are Kohn–Sham ones at the supercell's one k-point, which misses the band edges, and count from that functional's own valence-band top with no correction for the cell's charge, so they aren't transition levels. The nearest atoms needn't all be bonded.", "host_band_edges_on_r²SCAN+rVV10's_structure_with_the_mean_potentials_aligned": {"r²SCAN+rVV10": {"valence_band_top_eV": 0.0, "conduction_band_bottom_eV": 0.29}, "HSE06": {"valence_band_top_eV": -0.22, "conduction_band_bottom_eV": 0.39}}, "host_static_permittivity_in_r²SCAN_principal_values": [36.9, 36.9, 52.2], "r²SCAN+rVV10": {"moments_and_shares": "within VASP's atomic spheres", "by_charge": {"+2": {"nearest_atoms_Å": {"Te": [2.74, 2.78, 2.81, 2.82, 2.85, 2.88]}, "largest_move_of_a_host_atom_Å": 0.37, "the_cell's_moment_μB": 5, "moment_on_the_guest_μB": 4.2, "highest_filled_orbital": {"eV": -0.33, "percent_on_the_guest": 1}, "lowest_empty_orbital": {"eV": 0.43, "percent_on_the_guest": 20}}, "+1": {"nearest_atoms_Å": {"Te": [2.61, 2.61, 2.73, 2.78, 2.81, 3.23]}, "largest_move_of_a_host_atom_Å": 0.47, "the_cell's_moment_μB": 4, "moment_on_the_guest_μB": 3.95, "highest_filled_orbital": {"eV": -0.14, "percent_on_the_guest": 18}, "lowest_empty_orbital": {"eV": 0.51, "percent_on_the_guest": 5}}}}, "HSE06": {"moments_and_shares": "Hirshfeld's and Voronoi's, in our DFT code", "by_charge": {"+2": {"nearest_atoms_Å": {"Te": [2.78, 2.81, 2.84, 2.85, 2.88, 2.96]}, "largest_move_of_a_host_atom_Å": 0.38, "the_cell's_moment_μB": 5, "moment_on_the_guest_μB": 4.47, "highest_filled_orbital": {"eV": -0.35, "percent_on_the_guest": 0}, "lowest_empty_orbital": {"eV": 0.91, "percent_on_the_guest": 8}}, "+1": {"nearest_atoms_Å": {"Te": [2.66, 2.66, 2.78, 2.82, 2.85, 3.25]}, "largest_move_of_a_host_atom_Å": 0.51, "the_cell's_moment_μB": 4, "moment_on_the_guest_μB": 4.28, "highest_filled_orbital": {"eV": -0.01, "percent_on_the_guest": 10}, "lowest_empty_orbital": {"eV": 0.9, "percent_on_the_guest": 3}}}}, "DD-RSH-CAM": {"moments_and_shares": "Hirshfeld's and Voronoi's, in our DFT code", "by_charge": {"+2": {"is_settled": false, "nearest_atoms_Å": {"Te": [2.82, 2.85, 2.87, 2.88, 2.91, 3.0]}, "largest_move_of_a_host_atom_Å": 0.42, "the_cell's_moment_μB": 5, "moment_on_the_guest_μB": 4.65, "highest_filled_orbital": {"eV": -0.35, "percent_on_the_guest": 0}, "lowest_empty_orbital": {"eV": 0.72, "percent_on_the_guest": 3}}}}}, "structure": {"host": {"relaxed_in": "r²SCAN+rVV10", "relaxed_by": "our DFT code", "cell": {"a": 4.472, "c": 5.946}, "sites": [["Te", "3a", 0.2642, 0, "1/3"]], "starting_structure": "a measured one from the Crystallography Open Database"}, "defect_in_r²SCAN+rVV10": {"supercell_vectors_Å": [[-13.417, 0.0, 0.0], [-6.708, -11.619, 0.0], [-6.708, 3.873, 11.891]], "the_16_nearest_atoms_from_the_guest_by_charge_Å": {"+2": [["Te", 2.34, 1.3, -0.62], ["Te", -2.48, 1.16, -0.48], ["Te", -0.16, -0.76, -2.7], ["Te", 1.62, -1.72, 1.53], ["Te", -0.66, 2.29, 1.56], ["Te", -0.24, -2.82, -0.56], ["Te", -0.18, -0.73, 3.49], ["Te", -2.95, -1.74, 1.49], ["Te", -2.37, 3.24, -2.56], ["Te", 2.1, 3.38, -2.64], ["Te", 3.94, 2.28, 1.56], ["Te", -0.65, 2.13, -4.49], ["Te", -0.15, 5.01, -0.54], ["Te", 4.36, -0.73, -2.54], ["Te", 2.06, 3.25, 3.42], ["Te", 4.3, -2.8, -0.5]], "+1": [["Te", -0.31, -0.18, -2.58], ["Te", -0.27, -2.59, -0.05], ["Te", 2.2, 1.61, -0.25], ["Te", 1.45, -1.35, 1.95], ["Te", -2.38, 1.49, -0.15], ["Te", -0.65, 2.54, 1.89], ["Te", -2.89, -1.41, 1.87], ["Te", -0.32, -0.32, 3.89], ["Te", 1.63, -1.42, -4.19], ["Te", 2.03, 3.7, -2.28], ["Te", 4.3, -0.37, -2.17], ["Te", 4.24, -2.43, -0.12], ["Te", -2.41, 3.66, -2.24], ["Te", 3.86, 2.54, 1.93], ["Te", -0.69, 2.68, -4.21], ["Te", 2.03, -4.19, -2.14]]}}}, "notes": {"on all the methods": ["Charges from +3 to −1 were calculated, in a supercell of 54 atoms whose images lie 13.4 Å apart. There, at one mean-value k-point, away from Γ, VASP relaxed 118 defect structures with PBEsol, and then, with r²SCAN+rVV10, the best at each charge that the defect held. A relaxation stops, often at its first step in the second functional, once it is predicted to gain under 4 meV more in the first or 8 meV in the second (16 after its first step), and that gain is counted. One that runs out of steps may have up to 50 meV left. The size correction (after Kumagai and Oba) uses a static permittivity of 37 to 52 by axis. Across a direct gap of only 0.37 eV that permittivity may be too large, and so the correction too small. It may also be unconverged. Of the structures in PBEsol, 88 began from random places, at charges of +2, +1, 0 and −1, and five of these came to no usable end. An earlier best structure at each such charge was also relaxed further in PBEsol, towards a tolerance of 0.2 meV. Where PBEsol left other forms near the best there, the lowest few were relaxed in r²SCAN+rVV10 too. Last, six in PBEsol began from the best structure of a nearby charge. That stage, with its finds carried to nearby charges, lowered the first supercell's own state by 0.31 eV at −1. Since the first supercell's size can decide between close structures, three more of them, at charges of +2 and +1, were relaxed in r²SCAN+rVV10 in a larger one too. No clearly lower state came of that.", "Only its likeliest places and some random ones were calculated, so a lower one may have been missed.", "A guest that takes a host atom's site, and leaves that atom between the others, can count as this defect too, but the search often misses such forms. The values aren't compared with those of the two as separate defects, which may cost less.", "Only the nearest neighbours are listed, so longer bonds may be left out.", "Every value leaves out spin–orbit coupling, which in r²SCAN+rVV10 narrows the host's gap by 0.18 eV (56%).", "The host was relaxed with its symmetry kept. On a coarser k-mesh that both codes took, VASP's gap with the supercell's PAW files differs from our DFT code's in HSE06 by −0.056 eV (−9.1%), and in DD-RSH-CAM by −0.037 eV (−9.0%). The conduction-band bottom is set by our DFT code's gap, so depths below it from VASP's cells would change by as much against VASP's own.", "DD-RSH-CAM's share of exact exchange comes from the electronic permittivity in r²SCAN, and wasn't made self-consistent. Fitted to the screening in the random-phase approximation on r²SCAN's bands, its inverse range is 1.17 Å⁻¹.", "Spin–orbit coupling closes the host's gap in r²SCAN, or nearly does, and may invert its bands, so that gap's change may understate how far the edges move.", "The search can still miss a lower structure. In 91 settled defects of a random sample, twelve further random starting structures at each charge that they held lowered the least energy at some Fermi level by over 0.1 eV in 11, in r²SCAN's first supercell. The median of those falls was 0.4 eV (17% of the gap), and the largest 1.9 eV. Counting unstable charges too, 27 of 424 states fell by over 0.1 eV. This record's search had one more round than was tested there, and how often that still misses a structure wasn't measured.", "At a charge of −1, the search's last stage replaced its earlier state, for a gain of under 0.5 eV. That earlier state could still be the lower in a larger supercell or a hybrid.", "To scale any error here, 0.1 eV is 16% of this crystal's gap in HSE06. The tests and other runs of ours that the methods' notes cite mostly used earlier builds of the programs."], "on r²SCAN+rVV10": ["Aligned by the mean electrostatic potential, HSE06's valence-band top lies 0.22 eV below r²SCAN+rVV10's, and its conduction-band bottom 0.10 eV above r²SCAN+rVV10's, whose gap is 0.29 eV with the supercell's settings. Unless it is said below, a deep level stays put while those edges move, so its depth changes by that edge's shift.", "With r²SCAN+rVV10, VASP also relaxed the states that are stable or nearly so in a larger supercell, of 117 atoms whose images lie 17.2 Å apart, and corrected them likewise. That changed their energies by −0.03 eV at +2, +0.03 eV at +1, +0.09 eV at 0 and +0.22 eV at −1. In that cell they and the perfect crystal were last relaxed with four k-points in place of one, which by itself changed their energies by up to 0.03 eV, except that a state with a trapped or a widely spread carrier kept one, and takes that change from a state without it. The results include those changes, while the structures and the relaxation that follows a capture are the first cell's. Any other charge takes the change of the nearest one that was repeated. Counting from the valence-band top, the first cell alone gave (+2/+1) at 0.33 eV; (+1/0) not settled.", "The level (+1/0) isn't given: a further electron may well be held like the one before it, but this method can't show how deeply. It isn't known whether the defect can turn negative.", "At a charge of +2, with five unpaired electrons and 92% of the atoms' spin on one Mn, it has 6 Te at 2.74 to 2.88 Å. At a charge of +1, with four unpaired electrons and 88% of the atoms' spin on one Mn, it has 5 Te at 2.61 to 2.81 Å.", "From its element at 0 K, whatever else that would form, it costs 1.34 eV less.", "At a charge of +1 the defect can capture a hole from the valence-band top, which frees 0.38 eV. The atoms then move, by 8.5 amu^½ Å in mass-weighted distance, and give 0.37 eV to phonons. Of that relaxation, 0.03 eV is the correction for the cell's size. The motion and its forces are only those within the cell. Any error in HSE06's gap passes into these energies. With the atoms held, the captured hole's level lies near its band as the supercell's own run has that, which needn't be at the edge from which these energies count. So it may be mixed with that band's states, which would weaken the forces, and the phonons' energy, the Huang–Rhys factor and any emission's width aren't settled. This isn't the light of a transition within Mn's own d or f shells, which wasn't calculated. In our tests of an earlier version of this method in GaN, emission peaks were 0.15 to 0.9 eV too low, or 4 to 26% of its gap. In r²SCAN+rVV10 a larger supercell with four k-points makes the relaxation energy 27% lower. If the defect's level is nearly degenerate, those four can hide a real Jahn–Teller distortion, and that cell's value may itself be too low. Neither cell's value is known to be right. This capture's own is the first cell's, so it and the distance, Huang–Rhys factor, barrier and emission that go with it can't be trusted. The zero-phonon line doesn't depend on it.", "Where Mn has a partly filled d or f shell, its levels are less sure, since r²SCAN misplaces such a shell.", "These further numbers aren't settled. By r²SCAN+rVV10's own states, at +3, +2, +1, 0 and −1, (+1/0) lies 0.16 eV inside the conduction band. A carrier in a wide orbital is counted from its band edge there, and moves with it from r²SCAN to HSE06. The energy of so spread an electron depends on the cell. At its one k-point, the perfect crystal's lowest empty level lies 0.38 eV above the conduction-band bottom.", "These numbers aren't settled, and are only for information. With the Fermi level at the valence-band top, the formation energy came out at 1.83 eV or less at a charge of 0. A bound isn't a run's energy, but that of the next charge with a weakly bound carrier added.", "With the Fermi level at the valence-band top, the formation energy is 2.73 eV at a charge of −1. By these runs that charge is never stable, and in a larger cell the defect may not keep it.", "The chemical potentials rest on energies at 0 K in r²SCAN+rVV10, by our DFT code, of the elements, the host and any competing phases, each relaxed within its symmetry and searched for lower magnetic states in small cells. Those phases were picked from lists of known and predicted crystals by earlier calculations and learned potentials' estimates, so one may have been missed. Unmeasured cells that seem to be only the host with a little of the guest weren't counted."], "on HSE06": ["Our DFT code then relaxed the perfect cell and six of the defect's structures in HSE06, on the same lattice but without dispersion forces. The perfect cell's atoms moved by up to 0.03 Å, which gained 0.23 eV, and the defect's structures were given the same moves beforehand. The valence-band top and the gap of 0.61 eV are HSE06's by our DFT code for the crystal's own cell, whose atoms were relaxed likewise, but on a k-mesh and with its symmetry kept. That hardly changed the gap.", "At each structure's end our DFT code searched for a lower electronic state, with the net spin free. The atoms were held in that search, so it can miss a state that is lower only once they have moved. For the states that count it found none more than 0.03 eV lower.", "With r²SCAN+rVV10, VASP also relaxed the states that are stable or nearly so in a larger supercell, of 117 atoms whose images lie 17.2 Å apart, and corrected them likewise. That changed their energies by −0.03 eV at +2, +0.03 eV at +1, +0.09 eV at 0 and +0.22 eV at −1. In that cell they and the perfect crystal were last relaxed with four k-points in place of one, which by itself changed their energies by up to 0.03 eV, except that a state with a trapped or a widely spread carrier kept one, and takes that change from a state without it. HSE06 wasn't run in that cell, and its energies at those charges are given the same changes. Any other charge takes the change of the nearest one that was repeated.", "As the Fermi level rises through the gap, the defect's charge goes from +2 to +1, then 0. (+2/+1) lies 0.47 eV above the valence-band top and 0.14 eV below the conduction-band bottom. (+1/0) isn't settled: at a charge of 0, a further electron may well be held like the one before it, but this method can't show by how much. It isn't known whether the defect can turn negative.", "Counting from the valence-band top, the study from r²SCAN+rVV10's energies, in the same gap, has (+2/+1) at 0.38 eV; (+1/0) not settled.", "At a charge of +2, with five unpaired electrons and 89% of the atoms' spin on one Mn, it has 6 Te at 2.78 to 2.96 Å. At a charge of +1, with four unpaired electrons and 86% of the atoms' spin on one Mn, it has 5 Te at 2.66 to 2.85 Å.", "The defect's own relaxation in HSE06 gained 0.04 eV at +2, 0.05 eV at +1, 0.14 eV at 0 and 0.11 eV at −1.", "Where Mn has a partly filled d or f shell, its levels are less sure, since its starting structures and spins come from semilocal functionals, and a hybrid too can misplace such a shell.", "These further numbers aren't settled. By HSE06's own states, at +2, +1, 0 and −1, (+1/0) lies 0.06 eV inside the conduction band."], "on DD-RSH-CAM": ["Our DFT code then relaxed the perfect cell and six of the defect's structures in DD-RSH-CAM, on the same lattice but without dispersion forces. The perfect cell's atoms moved by up to 0.01 Å, which gained 0.02 eV, and the defect's structures were given the same moves beforehand. The valence-band top and the gap of 0.41 eV are DD-RSH-CAM's by our DFT code for the crystal's own cell, whose atoms were relaxed likewise, but on a k-mesh and with its symmetry kept. That hardly changed the gap. DD-RSH-CAM's share of exact exchange falls from 100% at short range to 3% at long range, which is the inverse of the crystal's electronic permittivity, and is half way between at 0.4 Å.", "At each structure's end our DFT code searched for a lower electronic state, with the net spin free. The atoms were held in that search, so it can miss a state that is lower only once they have moved. For the states that count it found none more than 0.03 eV lower.", "With r²SCAN+rVV10, VASP also relaxed the states that are stable or nearly so in a larger supercell, of 117 atoms whose images lie 17.2 Å apart, and corrected them likewise. That changed their energies by −0.03 eV at +2, +0.03 eV at +1, +0.09 eV at 0 and +0.22 eV at −1. In that cell they and the perfect crystal were last relaxed with four k-points in place of one, which by itself changed their energies by up to 0.03 eV, except that a state with a trapped or a widely spread carrier kept one, and takes that change from a state without it. DD-RSH-CAM wasn't run in that cell, and its energies at those charges are given the same changes. Any other charge takes the change of the nearest one that was repeated.", "As the Fermi level rises through the gap, the defect's charge seems to go from +2 to +1, then 0. (+2/+1) isn't settled: at a charge of +1, a further electron may well be held like the one before it, but this method can't show by how much. (+1/0) isn't settled: at a charge of +1, a further electron may well be held like the one before it, but this method can't show by how much. It isn't known whether the defect can turn negative.", "Counting from the valence-band top, the study from r²SCAN+rVV10's energies, in HSE06's gap of 0.6 eV, has (+2/+1) at 0.38 eV; (+1/0) not settled. That puts (+2/+1) 0.23 eV below HSE06's conduction-band bottom.", "At a charge of +2, with five unpaired electrons and 93% of the atoms' spin on one Mn, it has 6 Te at 2.82 to 3.00 Å.", "The defect's own relaxation in DD-RSH-CAM gained 0.10 eV at +2, 0.19 eV at +1, 0.23 eV at 0 and 0.30 eV at −1.", "Where Mn has a partly filled d or f shell, its levels are less sure, since its starting structures and spins come from semilocal functionals, and a hybrid too can misplace such a shell.", "These further numbers aren't settled. By DD-RSH-CAM's own states, at +2, +1, 0 and −1, (+1/0) lies 0.04 eV inside the conduction band, and (+2/+1) lies 0.06 eV inside the conduction band."]}, "run_times": ["HSE06 single point, with a search for lower states, in our DFT code (54 atoms): 599 s on 8 vCPUs (AMD EPYC).", "HSE06 relaxation, with a search for lower states, in our DFT code, 7 runs (54 to 55 atoms): 699 to 2,270 s each on 8 vCPUs (AMD EPYC, Intel Xeon).", "HSE06 band edges of the host in our DFT code, 2 runs (3 atoms): 27 to 56 s each on 16 vCPUs (Intel Xeon).", "HSE06 relaxation of the host's own cell in our DFT code (3 atoms): 12 s on 8 vCPUs (AMD EPYC).", "DD-RSH-CAM single point, with a search for lower states, in our DFT code (54 atoms): 787 s on 8 vCPUs (Intel Xeon).", "DD-RSH-CAM relaxation, with a search for lower states, in our DFT code, 7 runs (54 to 55 atoms): 336 to 1,872 s each on 8 vCPUs (AMD EPYC).", "DD-RSH-CAM band edges of the host in our DFT code, 2 runs (3 atoms): 38 to 69 s each on 16 vCPUs (Intel Xeon).", "DD-RSH-CAM relaxation of the host's own cell in our DFT code (3 atoms): 31 s on 8 vCPUs (Intel Xeon).", "HSE06 single point of a reference in our DFT code (29 atoms): 716 s on 8 vCPUs (AMD EPYC).", "r²SCAN+rVV10 single point, with a search for lower states, in our DFT code, 3 runs (54 to 55 atoms): 88 to 174 s each on 8 vCPUs (AMD EPYC).", "r²SCAN+rVV10 single point of a reference in our DFT code (29 atoms): 79 s on 8 vCPUs (AMD EPYC)."]}